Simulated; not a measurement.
{"formula": "InGaSn2S5", "space_group": "Cmc2_1", "property": "spin–orbit splittings at the band edges", "method": {"name": "r²SCAN with spin–orbit coupling", "program": "dft", "known_error": "In our tests on 11 semiconductors with no atom heavier than tellurium, r²SCAN's split-off energies were typically 5% under the measured ones (in Carrier and Wei, arXiv:cond-mat/0403409), while its gaps are usually too narrow, and its spin splittings have had only one test against measurement (Sakano et al., arXiv:1205.3005)."}, "notes": ["The bands, and so the gap, were made self-consistent with spin–orbit coupling, with no atom moved.", "Coordinates of k are in the reciprocal axes of the conventional cell."], "caution": "The crystal's structure or ground state is in some doubt; see the notes after the results.", "values": {"r²SCAN_gap_without_the_coupling_eV": 0.9, "r²SCAN_gap_with_the_coupling_eV": 0.87, "valence_top_at": "zone-boundary point k = (0, 1, 0)", "conduction_bottom_at": "near k = (0.44, 0, 0.38)", "valence_spin_splitting_meV": 0, "valence_spin_splitting_coefficient_α_eV_Å": 0.06, "conduction_spin_splitting_meV": 37}, "structure": {"cell": {"a": 3.765, "b": 17.27, "c": 12.643}, "sites": [["In", "4a", 0, 0.1982, 0], ["Ga", "4a", 0, 0.4501, 0.4009], ["Sn", "4a", 0, 0.127, 0.2977], ["Sn", "4a", 0, 0.1377, 0.6431], ["S", "4a", 0, 0.0384, 0.0069], ["S", "4a", 0, 0.2939, 0.646], ["S", "4a", 0, 0.3201, 0.3589], ["S", "4a", 0, 0.3484, 0.997], ["S", "4a", 0, 0.479, 0.7529]], "relaxed_in": "r²SCAN+rVV10", "starting_structure": "a calculated one from the Alexandria database"}, "ground_state": {"method": "r²SCAN+rVV10", "program": "dft", "energy_above_hull_meV_per_atom": 18, "magnetic_order": "none"}, "notes_on_the_results": {"notes": ["Without the coupling, neither edge is a threefold level that lies clear of the other bands, so no split-off energy is given.", "Spins at the valence edge: the band's two branches lie within 1 meV of each other. Near the zone-boundary point k = (0, 1, 0) they part by 2αk, with a linear coefficient α of 0.06 eV Å across [0 0 1] and next to nothing along it. The spins circle round the point at right angles to k, in Rashba's pattern. Their component along any one axis makes up at most 57% of their squared length, with each direction of k weighted by its splitting squared. Rashba's pattern makes up 100% of the spins' squared length, with the same weights.", "Spins at the conduction edge: the band's two branches lie 37 meV apart, with their spins along [0 1 0]. The edge is a valley away from the k-points at which time reversal makes them meet, so it has no linear coefficient.", "The remaining notes are on the crystal's structure and ground state.", "At its size, the gap in r²SCAN+rVV10 is typically 20 to 40% too narrow, by our tests, and can be under half the real one."]}, "run_times": {"this_property": ["r²SCAN single point, 2 runs (18 atoms): 23 s (24 k-points) and 50 s (120 k-points) on 4 vCPUs (AMD EPYC).", "r²SCAN single point with band energies, 3 runs (18 atoms, 81 k-points): from 17 s (bands at 34 k-points) to 37 s (bands at 99 k-points) on 16 vCPUs (AMD EPYC), summing to 72 s.", "r²SCAN+SOC single point with band energies (18 atoms, 81 k-points, with a search for the band edges over many further k-points): 83 s on 16 vCPUs (AMD EPYC).", "Together these used 46 vCPU-minutes."]}}